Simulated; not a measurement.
{"formula": "WMo2Se6", "space_group": "P-6m2", "property": "infrared spectrum", "method": {"name": "r²SCAN+rVV10, from the harmonic vibrations at Γ and the Born charges, with the response to a field in r²SCAN", "program": "dft", "known_error": "In our tests of r²SCAN on 200 measured infrared and Raman lines of 41 crystals, half of the frequencies were within 1.6% and nine in ten within 7%, soft ones worst, but no intensity was compared with a measurement."}, "notes": ["By symmetry, the optical modes are 4A1′ + 4E″, seen in Raman spectra alone; 4A2″, seen in infrared spectra alone; and 4E′, seen in both Raman and infrared spectra.", "Only a few kinds of bond are examined in naming a mode's motion, so it may also stretch others.", "The lines are at their harmonic, transverse frequencies. Stability away from Γ wasn't calculated. Intensities are areas, averaged over directions and for a mole of the formula as it's written. A relative one has the largest as 100, and is null where symmetry forbids the line. Brackets give the direction of the field that is absorbed. Only the main shares of the kinetic energy are given.", "The values leave out spin–orbit coupling."], "caution": "Some of these results are doubtful; see the notes after them.", "values": {"infrared_active_lines": 8, "strongest_line_cm-1": 287, "its_intensity_km_per_mol": 170, "total_intensity_km_per_mol": 211, "highest_polar_longitudinal_frequency_cm-1": 355, "lines": [{"frequency_cm-1": 5, "symmetry": "E″", "relative_intensity": null, "raman_active": true, "kinetic_energy": "Se 62%, Mo 38%"}, {"frequency_cm-1": 20, "symmetry": "E′ (⊥ c)", "relative_intensity": 0, "raman_active": true, "kinetic_energy": "Se 53%, W 32%, Mo 15%"}, {"frequency_cm-1": 33, "symmetry": "A1′", "relative_intensity": null, "raman_active": true, "kinetic_energy": "Se 62%, Mo 38%"}, {"frequency_cm-1": 34, "symmetry": "A2″ (∥ c)", "relative_intensity": 0, "raman_active": false, "kinetic_energy": "Se 52%, W 33%, Mo 15%"}, {"frequency_cm-1": 168, "symmetry": "E″", "relative_intensity": null, "raman_active": true, "kinetic_energy": "Se 100%"}, {"frequency_cm-1": 169, "symmetry": "E′ (⊥ c)", "relative_intensity": 0, "raman_active": true, "kinetic_energy": "Se 100%"}, {"frequency_cm-1": 175, "symmetry": "E″", "relative_intensity": null, "raman_active": true, "kinetic_energy": "Se 100%", "motion": "stretches W–Se"}, {"frequency_cm-1": 245, "symmetry": "A2″ (∥ c)", "relative_intensity": 0, "raman_active": false, "kinetic_energy": "Se 100%", "motion": "stretches Mo–Se"}, {"frequency_cm-1": 246, "symmetry": "A1′", "relative_intensity": null, "raman_active": true, "kinetic_energy": "Se 100%", "motion": "stretches Mo–Se"}, {"frequency_cm-1": 248, "symmetry": "E′ (⊥ c)", "relative_intensity": 16, "raman_active": true, "kinetic_energy": "Se 54%, W 46%", "motion": "stretches W–Se"}, {"frequency_cm-1": 253, "symmetry": "A1′", "relative_intensity": null, "raman_active": true, "kinetic_energy": "Se 100%", "motion": "stretches W–Se"}, {"frequency_cm-1": 287, "symmetry": "E″", "relative_intensity": null, "raman_active": true, "kinetic_energy": "Mo 62%, Se 38%", "motion": "stretches Mo–Se"}, {"frequency_cm-1": 287, "symmetry": "E′ (⊥ c)", "relative_intensity": 100, "raman_active": true, "kinetic_energy": "Mo 62%, Se 38%", "motion": "stretches Mo–Se"}, {"frequency_cm-1": 309, "symmetry": "A2″ (∥ c)", "relative_intensity": 2, "raman_active": false, "kinetic_energy": "Se 54%, W 46%", "motion": "stretches W–Se"}, {"frequency_cm-1": 354, "symmetry": "A2″ (∥ c)", "relative_intensity": 7, "raman_active": false, "kinetic_energy": "Mo 62%, Se 38%", "motion": "stretches Mo–Se"}, {"frequency_cm-1": 355, "symmetry": "A1′", "relative_intensity": null, "raman_active": true, "kinetic_energy": "Mo 62%, Se 38%", "motion": "stretches Mo–Se"}]}, "structure": {"cell": {"a": 3.303, "c": 20.28}, "sites": [["W", "1a", 0, 0, 0], ["Mo", "2h", "1/3", "2/3", 0.3235], ["Se", "2g", 0, 0, 0.2417], ["Se", "2g", 0, 0, 0.4052], ["Se", "2h", "1/3", "2/3", 0.0821]], "relaxed_in": "r²SCAN+rVV10", "starting_structure": "a calculated one from the Alexandria database"}, "ground_state": {"method": "r²SCAN+rVV10", "program": "dft", "energy_above_hull_meV_per_atom": 9, "magnetic_order": "none"}, "notes_on_the_results": {"notes": ["The Born charges, as means over directions and each element's atoms, are −0.90 for W, −1.27 for Mo and 0.57 for Se. A line's dipole needn't follow from the mean Born charges, since their principal values run from −1.08 to −0.55 for W, from −1.61 to −0.60 for Mo and from 0.26 to 0.81 for Se.", "The lowest vibration at Γ, at 5 cm⁻¹, is too near zero to tell whether the crystal would distort.", "In this method a strain lowers the structure's energy, so it is mechanically unstable, and these values are for it undistorted.", "The remaining notes are on the crystal's structure and ground state.", "At its size, the gap in r²SCAN+rVV10 is typically 20 to 40% too narrow, by our tests, and can be under half the real one."]}, "run_times": {"this_property": ["r²SCAN+rVV10 finite-difference Γ-point phonons with their ground state (9 atoms, 200 k-points): 2.0 min on 16 vCPUs (Intel Xeon).", "r²SCAN DFPT permittivity and Born charges with their ground state (9 atoms, 200 k-points, further k-points of its own for the field's response): 28 s on 16 vCPUs (Intel Xeon).", "Together these used 40 vCPU-minutes."]}}